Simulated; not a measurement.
{"formula": "TiCoSi", "space_group": "Pnma", "property": "dilute substitutional solute", "of": {"solute": "B", "on_the_site_of": "Si"}, "method": {"name": "r²SCAN supercell, relaxed in a fixed cell and corrected for its strain", "program": "dft", "known_error": "In pure non-magnetic metals, plain r²SCAN missed 22 measured heats of solution by 0.13 eV on average and up to 0.5, 32 changes of volume by 0.6 Å³ and up to 3.8, with transition metals' the worst, and 18 bindings with a vacancy by 0.07 eV and up to 0.2, and all three heats at saturation were 0.3 to 0.7 eV too high; no compound was checked; no magnet was checked in this functional."}, "notes": ["One atom of B took the place of one of Si in a ferromagnetic supercell of 72 atoms that repeats every 9.9 Å, and the atoms were relaxed in the fixed cell.", "The remaining notes are on the crystal's structure and ground state.", "r²SCAN can give a metal moments that are too large, or that the real one lacks, and can choose the wrong order."], "caution": "The crystal's structure or ground state is in some doubt; see the notes after the results.", "structure": {"cell": {"a": 6.064, "b": 3.732, "c": 6.822}, "sites": [["Ti", "4c", 0.0109, 0.25, 0.1922], ["Co", "4c", 0.1498, 0.25, 0.5626], ["Si", "4c", 0.276, 0.25, 0.8856]], "relaxed_in": "r²SCAN", "starting_structure": "a calculated one from the Materials Project"}, "values": {"replaces": "Si", "heat_of_solution_from_its_element_eV": -0.46, "chemical_potential_of_the_replaced_atom_for_that_heat_from_its_element_eV": -1.37, "heat_of_solution_at_saturation_eV": 0.99, "change_of_volume_Å3_per_solute_atom": -7.8}, "ground_state": {"method": "r²SCAN", "program": "dft", "energy_above_hull_meV_per_atom": 0, "magnetic_order": "ferromagnetic"}, "notes_on_the_results": {"notes": ["Its heat of solution on Si is −0.46 eV, counted from α-rhombohedral B (space group R-3m), so dissolving it gives off heat. That is for the growth of the host that favours the solute most, with a chemical potential, counted from the element at 0 K, of −1.37 eV for Si, in equilibrium with solid Co₂TiSi from the Materials Project and solid Ti₅Si₃ from the Materials Project. At saturation the heat on Si is 0.99 eV, with chemical potentials, counted from the elements at 0 K, of −1.44 eV for B and −1.37 eV for Si, in equilibrium with solid Co₂TiSi from the Materials Project, solid TiB₂ from the Materials Project and solid Ti₅Si₃ from the Materials Project. The higher the heat at saturation, the less dissolves there. The other elements' sites weren't calculated, and may be cheaper.", "Relaxing moves the nearest atoms: 4 Co by 0.12 Å inwards on average; 5 Ti by 0.14 Å inwards on average. The B ends 0.05 Å off the site, and as nearest neighbours has 4 Co at 2.14 to 2.24 Å and 5 Ti at 2.46 to 2.53 Å. By the cell's stress and the host's bulk modulus, each atom of B would shrink the crystal by 7.8 Å³, or 61% of a mean atom's volume. For the fixed cell's strain, 0.03 eV has been taken off its energy there. For a large misfit, larger cells changed the heats by up to 0.2 eV in our three tests, and may change them by more. The B has next to no moment. It changes the crystal's net moment by −1.32 μB.", "No site between the atoms was calculated, and B usually prefers one in a metal. The cell was relaxed again after the B had been pushed 0.3 Å off its place, so that no symmetry could hold it. That gained no more than 0.02 eV. A lower form may still have been missed. Zero-point motion and the entropy of vibrations are left out.", "The remaining notes are on the crystal's structure and ground state.", "Learned potentials relaxed some other structures of this formula and put them higher, and DFT didn't calculate them, so one may still be lower."]}, "run_times": {"this_property": ["Choice of a supercell: 3 s on 16 vCPUs (AMD EPYC).", "r²SCAN single point (12 atoms, 960 k-points, spin-polarised): 2.3 min on 4 vCPUs (AMD EPYC).", "r²SCAN single point, 3 runs (spin-polarised): from 45 s (12 atoms, 960 k-points) to 14 min (72 atoms, 160 k-points) on 16 vCPUs (AMD EPYC), summing to 15 min.", "r²SCAN relaxation in a fixed cell, 3 runs (72 atoms, 18 k-points, spin-polarised): from 2.2 min (4 steps) to 3.5 min (6 steps) on 16 vCPUs (AMD EPYC), summing to 9.1 min.", "Together these used 6.7 vCPU-hours.", "Its runs, timed or not, include those on the perfect crystal, but not any shared ones behind its elements' energies and its competing phases."]}}